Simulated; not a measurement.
{"formula": "Sr3B2S6", "space_group": "C2/c", "property": "Bader charges", "method": {"name": "r²SCAN, with Bader's analysis of the density", "program": "our DFT code", "known_error": "In our tests on over 100 crystals, our DFT code's and VASP's mean charges of an element differed by 0.01 e in the median, and by about 0.3 e at most, in perchlorates, where our DFT code's match a calculation with all the electrons."}, "notes": ["A Bader charge is not an oxidation state: in a salt it's usually smaller, and in an alloy it also counts how the atoms share the space.", "Our own script averages the atoms' charges, and gives any maximum of the density on a bond between two like atoms of a non-metal or metalloid to those atoms.", "The remaining notes are on the crystal's structure and ground state.", "The gap in r²SCAN is typically 20 to 30% too narrow, by our tests."], "values": {"mean_charges_e": {"Sr": 1.56, "B": 1.73, "S": -1.36}, "mean_basin_volumes_Å3": {"Sr": 18.8, "B": 4.5, "S": 32.1}}, "structure": {"cell": {"a": 10.241, "b": 6.646, "c": 15.514, "beta": 102.26}, "sites": [["Sr", "4e", 0, 0.0197, 0.25], ["Sr", "8f", 0.1631, 0.4863, 0.5868], ["B", "8f", 0.1383, 0.3966, 0.8648], ["S", "8f", 0.0743, 0.2027, 0.9295], ["S", "8f", 0.1108, 0.3417, 0.3923], ["S", "8f", 0.2216, 0.3068, 0.78]], "relaxed_in": "r²SCAN", "starting_structure": "a measured one from the Crystallography Open Database"}, "ground_state": {"method": "r²SCAN", "program": "our DFT code", "energy_above_hull_meV_per_atom": 0, "magnetic_order": "none"}, "run_times": {"this_property": ["Our DFT code, r²SCAN single point with Bader charges (22 atoms, 72 k-points): 9 s on 16 vCPUs (AMD EPYC)."]}}